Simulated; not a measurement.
{"formula": "SiC", "space_group": "P3m1", "property": "point defect", "of": {"defect": "B on Si's site", "site": ["Si", "1b", "1/3", "2/3", 0.1001]}, "method": {"name": "DD-RSH-CAM supercell at one k-point, with the atoms held where r²SCAN left them after a search in PBEsol, and corrected for its size", "program": "VASP 6.6.1, with our DFT code for the band gap and the permittivities, and pydefect 0.10.1 for the correction", "known_error": "Four deep acceptors' levels were 0.4 to 1.2 eV deeper than measured."}, "notes": ["The exact exchange is cut off at 7.6 Å, the radius of a sphere of the supercell's volume, but the nearest images lie only 9.2 Å apart. A bond's or an ion's electrons spread over an Å or two, so they partly exchange with their own copies, which lowers the valence band, and can put a level in DD-RSH-CAM too high in the gap by perhaps 0.2 eV.", "The remaining notes are on the crystal's structure and ground state.", "The gap in r²SCAN is typically 20 to 30% too narrow, by our tests."], "caution": "Some of these results are doubtful; see the notes after them.", "values": {"stable_charges": null, "transition_levels": null}, "structure": {"cell": {"a": 3.078, "c": 25.182}, "sites": [["Si", "1a", 0, 0, 0], ["Si", "1a", 0, 0, 0.2001], ["Si", "1a", 0, 0, 0.4001], ["Si", "1a", 0, 0, 0.6002], ["Si", "1b", "1/3", "2/3", 0.1001], ["Si", "1b", "1/3", "2/3", 0.5002], ["Si", "1b", "1/3", "2/3", 0.8001], ["Si", "1c", "2/3", "1/3", 0.3001], ["Si", "1c", "2/3", "1/3", 0.7], ["Si", "1c", "2/3", "1/3", 0.9001], ["C", "1a", 0, 0, 0.075], ["C", "1a", 0, 0, 0.275], ["C", "1a", 0, 0, 0.4751], ["C", "1a", 0, 0, 0.6752], ["C", "1b", "1/3", "2/3", 0.1753], ["C", "1b", "1/3", "2/3", 0.5754], ["C", "1b", "1/3", "2/3", 0.8753], ["C", "1c", "2/3", "1/3", 0.3753], ["C", "1c", "2/3", "1/3", 0.775], ["C", "1c", "2/3", "1/3", 0.9751]], "relaxed_in": "r²SCAN", "starting_structure": "a measured one from the Crystallography Open Database"}, "ground_state": {"method": "r²SCAN", "program": "our DFT code", "energy_above_hull_meV_per_atom": 0, "magnetic_order": "none"}, "notes_on_the_results": {"notes": ["Charges from +1 to −1 were calculated, in a supercell of 180 atoms whose images lie 9.2 Å apart. There, at one mean-value k-point, away from Γ, VASP relaxed ten defect structures with PBEsol, and then, with r²SCAN, the best at each charge that the defect held. A relaxation stops, often at its first step in the second functional, once it is predicted to gain under 4 meV more in the first or 8 meV in the second, and that gain is counted. One that runs out of steps may have up to 50 meV left. The size correction (after Kumagai and Oba) uses a static permittivity of 9.8 to 10.3 by axis. Of three sites it is on the one that is lowest at a charge of −1, by 0.06 and 0.08 eV in PBEsol. Its other charges were started only there, and on another site its levels may differ. Of the ten sites that Si has, only three were calculated.", "VASP then ran DD-RSH-CAM on three of the defect's structures and on the perfect cell, with the atoms held. Those are the states that were stable in r²SCAN or might become so, and the hybrid hasn't tested any other charge. The valence-band top is the perfect cell's highest level, moved by r²SCAN's step from its k-point to the true top, and the gap of 3.1 eV is DD-RSH-CAM's by our DFT code. DD-RSH-CAM's share of exact exchange falls from 100% at short range to 15% at long range, which is the inverse of the crystal's electronic permittivity, and is half way between at 0.3 Å.", "Its levels in DD-RSH-CAM aren't settled, since the exact exchange reaches too far for a supercell of this shape.", "Counting from the valence-band top, the study from r²SCAN's energies, in HSE06's gap of 2.9 eV, has (0/−1) at 0.65 eV. That puts (0/−1) 2.26 eV below HSE06's conduction-band bottom.", "These further numbers aren't settled. By DD-RSH-CAM's own states, at 0 and −1, (0/−1) lies 0.70 eV above the valence-band top.", "The remaining notes are on the crystal's structure and ground state.", "Another structure of this formula is level with the crystal within the error of its estimate. The estimate rests on a stored DFT result in VASP's r²SCAN, shifted by a fit to the scale of our DFT code's r²SCAN. Only the shift depends on a structure that a learned potential relaxed."]}, "run_times": {"this_property": ["Our DFT code, r²SCAN DFPT permittivity and Born charges with their ground state (20 atoms, 64 k-points, further k-points of its own for the field's response): 38 s on 16 vCPUs (AMD EPYC).", "Our DFT code, RPA@r²SCAN dielectric matrix at one q-point with its ground state (20 atoms, 9 k-points, 862 empty bands, 150 eV screening cutoff): 17 s on 16 vCPUs (AMD EPYC).", "Our DFT code, DD-RSH-CAM single point (20 atoms, 64 k-points): 38 s on 16 vCPUs (AMD EPYC).", "Our DFT code, r²SCAN single point (20 atoms, 64 k-points): 9 s on 4 vCPUs (AMD EPYC 7R13).", "Our DFT code, HSE06 single point (20 atoms, 64 k-points): 28 s on 16 vCPUs (AMD EPYC).", "Our DFT code, r²SCAN single point with band energies (20 atoms, 144 k-points, bands at 4 k-points): 10 s on 4 vCPUs (Intel Xeon 6975P-C).", "Our DFT code, r²SCAN DFPT Γ-point phonons, permittivity and Born charges with their ground state (20 atoms, 64 k-points, further k-points of its own for the field's response): 5 s on one H100 GPU.", "pydefect, finite-size charge corrections, 14 runs: 3 to 4 s each on 4 vCPUs, summing to 54 s.", "Its runs, timed or not, include those on the perfect crystal, and the semilocal search for the defect's structures."]}}